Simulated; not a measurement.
{"formula": "La8CoRh2Pt", "space_group": "P2/m", "property": "relaxed structure and formation energy", "method": {"name": "r²SCAN", "program": "dft", "known_error": "On magnetic metals in our tests, it missed measured formation enthalpies by 0.08 eV per atom and volumes by 2% on average. Its competing phases and elements may have used any of our builds. Put on one zero, their energies agreed within 0.13 meV per atom in nine of ten, but about one magnetic run in fifty ended in another state."}, "notes": ["A learned potential took the relaxation's first steps, and DFT finished it. No distortion of lower symmetry was looked for, except any that an order of spins or orbitals brings, so the crystal may be unstable against one.", "The values with spin–orbit coupling rest on a further run, with no atom moved and the spins started along c. All the others leave it out.", "The hull is built from a list of measured and predicted phases of these elements, in the same method. Most of those were relaxed by a learned potential and then loosely by DFT, which in a few left the potential's cell as it was.", "In our tests the cohesive energies of 22 transition metals missed by 0.4 eV per atom on average, and a compound carries its elements' errors in proportion.", "The states at the Fermi level are averaged over about 0.1 eV.", "A label such as La1 counts that element's sites, in the structure's order.", "The formation energy is relative to double hcp La, ferromagnetic fcc Co (lower in r²SCAN than its usual form), fcc Rh and fcc Pt.", "Our list of phases has no other structure of this formula, so none was compared.", "r²SCAN puts the magnetic metals Cr, Fe and Co too low in energy beside many of their compounds, so one that has been made can seem unstable, most of all where that element is among its competing phases. In our tests, the formation energies of CoSb, Co₂P, Zr₂Co, HfCo₂, FeGe, FeSi and Cr₃Si lay about 0.1 to 0.2 eV per atom above measured ones, but those of Pt's alloys with Cr or Fe (CrPt₃, FePt, FePt₃ and Fe₃Pt) lay about as far below."], "caution": "Some of these results are doubtful; see the notes after them.", "structure": {"cell": {"a": 6.869, "b": 8.565, "c": 6.57, "beta": 91.03}, "sites": [["La", "2m", 0.2656, 0, 0.6406], ["La", "2n", 0.2675, 0.5, 0.6289], ["La", "4o", 0.2333, 0.2335, 0.1296], ["Co", "1a", 0, 0, 0], ["Rh", "2l", 0.5, 0.2505, 0.5], ["Pt", "1b", 0, 0.5, 0]], "relaxed_in": "r²SCAN", "before_relaxation": {"source": "a calculated one from the Alexandria database", "space_group": "P2/m", "cell": {"a": 6.774, "b": 8.541, "c": 6.78, "beta": 90.97}, "sites": [["La", "2m", 0.2691, 0, 0.6661], ["La", "2n", 0.2726, 0.5, 0.656], ["La", "4o", 0.2286, 0.2342, 0.1564], ["Co", "1a", 0, 0, 0], ["Rh", "2l", 0.5, 0.2494, 0.5], ["Pt", "1b", 0, 0.5, 0]]}}, "values": {"formation_energy_eV_per_atom": -0.495, "energy_above_hull_meV_per_atom": 69, "cohesive_energy_eV_per_atom": 4.89, "band_gap_eV": 0.0, "states_at_fermi_level_per_eV_per_atom": 0.77, "unenhanced_sommerfeld_coefficient_mJ_per_K2_per_mol_of_atoms": 1.82, "density_g_per_cm3": 6.75, "volume_Å3_per_atom": 32.2, "magnetic_order": "ferromagnetic", "kind_of_order_is_decided_in_this_method": true, "net_moment_μB_per_formula_unit": 0.11, "formation_energy_with_spin_orbit_eV_per_atom": -0.489, "band_gap_with_spin_orbit_eV": 0.0, "states_at_fermi_level_with_spin_orbit_per_eV_per_atom": 0.79, "dimensions_of_bonding": 3, "is_polar": false, "nearest_neighbours_Å": {"La–Co": 2.69, "La–Rh": 2.81, "La–Pt": 2.91}, "neighbours": {"La1": "2 Rh at 2.85 Å, 1 Co at 3.01 Å and 5 La (1 at 3.74, 2 at 3.79 and 2 at 3.91 Å)", "La2": "2 Rh at 2.81 Å, 1 Pt at 3.08 Å and 6 La at 3.64 to 4.02 Å", "La3": "1 Co at 2.69 Å, 1 Pt at 2.91 Å, 1 Rh at 3.02 Å and 7 La at 3.60 to 4.07 Å", "Co": "6 La (4 at 2.69 and 2 at 3.01 Å) [octahedron, uneven bonds, angles 83 to 97°]", "Rh": "6 La (2 at 2.81, 2 at 2.85 and 2 at 3.02 Å) [octahedron, angles 81 to 98°]", "Pt": "6 La (4 at 2.91 and 2 at 3.08 Å) [octahedron, angles 77 to 103°]"}, "lowest_mixture_of_other_formulas": [{"formula": "La7Rh3", "space_group": "P6_3mc", "share_of_atoms": 0.556, "formation_energy_eV_per_atom": -0.572, "structure_is_from": "the Materials Project"}, {"formula": "La7Pt3", "space_group": "P6_3mc", "share_of_atoms": 0.278, "formation_energy_eV_per_atom": -0.844, "structure_is_from": "the Materials Project"}, {"formula": "LaCo", "space_group": "P6_3/mmc", "share_of_atoms": 0.167, "formation_energy_eV_per_atom": -0.07, "structure_is_from": "our own calculations"}], "energy_above_that_mixture_meV_per_atom": 69}, "notes_on_the_results": {"notes": ["DFT often gives a metal weak moments that the real one lacks, so this one's may not be real."]}, "run_times": {"relaxation_and_ground_state": ["The learned potential PET-OMat, first guess at the structure, which DFT may not use (12 atoms): 13 s on 4 vCPUs (AMD EPYC).", "r²SCAN single point, 2 runs (12 atoms): 31 s (90 k-points, light settings) and 78 s (36 k-points, spin-polarised) on 4 vCPUs (Intel Xeon).", "r²SCAN single point, 13 runs: from 20 s (12 atoms, 224 k-points) to 2.2 min (24 atoms, 48 k-points, spin-polarised, light settings) on 16 vCPUs (AMD EPYC), summing to 14 min.", "r²SCAN relaxation (12 atoms, 96 k-points, spin-polarised, 7 steps): 2.0 min on 16 vCPUs (AMD EPYC).", "r²SCAN single point with band energies (12 atoms, 224 k-points, bands at 204 k-points, spin-polarised): 1.9 min on 16 vCPUs (AMD EPYC).", "r²SCAN single point with density of states (12 atoms, 54 k-points, 432-point k-mesh for the density of states, spin-polarised): 42 s on 16 vCPUs (AMD EPYC).", "r²SCAN+SOC single point with density of states (12 atoms, 54 k-points, 432-point k-mesh for the density of states): 3.7 min on 16 vCPUs (AMD EPYC).", "Together these used 6.1 vCPU-hours."]}}